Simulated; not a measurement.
{"film": "amorphous In–Ga–Zn oxide (In:Ga:Zn = 1:1:4)", "defect": "one H in an oxygen vacancy", "method": "Plane-wave PAW DFT in VASP 6.6.1, with the potentials In_d, Ga_d_GW, Zn, O and H, at 450 eV, in a periodic amorphous cell of about 72 metal atoms, made self-consistent at the one k-point (¼, ¼, ¼). Each run begins with a rough one in PBEsol, which in a charged cell gives a BRMIX warning, as it starts from neutral atoms. Every run is a single point at a structure that r²SCAN relaxed in our DFT code, in a cell that a learned potential had quenched. A defect's structure is a minimum from a search about one site. It needn't be the lowest there, nor its charge the stable one. The cell has one defect for about 100 O, and a uniform background cancels any charge. Its O are matched to the perfect film's by the least movement, which also names any vacant site, and a distance from the defect is from the nearest of that site and its H. r²SCAN and LAK are meta-GGAs, and HSE06 is a screened hybrid. A quadrupole coupling, as NMR sees it, is C_Q = eQV_zz/h, where V_zz is the largest principal value in size of the electric field gradient at the nucleus, with the atoms at rest and no spin. η is that tensor's asymmetry, from 0 to 1, and near 1 the sign of C_Q means little. Q is 2.85783 for ²H, −25.58 for ¹⁷O, 772 for ¹¹⁵In, 107 for ⁷¹Ga and 122 for ⁶⁷Zn, in mb (Pyykkö, Mol. Phys. 116, 1328, 2018), the last good to 8%. The cores are frozen, so their polarisation is left out. The atoms described are any H, any hydroxyl's O, the nearest metal to any H on metal and, where electrons are trapped, the nearby metal or pair of metals whose spheres gain most s electrons in r²SCAN. Beside an H, those must also match the metals that hold the electrons in our DFT code. If that leaves no O or no metal, the most changed one is added, which is that within 4 Å whose 1s level the defect moves most, up or down. In, Ga and Zn count as bonded to O within 2.65, 2.35 and 2.5 Å, and to H within 2.45, 2.2 and 2.25, and H to O within 1.3.", "film's_making": "The film is modelled by 6 cubic, periodic and stoichiometric cells of 156 atoms, with no surface and no hydrogen of their own. A learned potential cooled each from a melt, at 10 K/ps from 1,900 to 700 K, at no pressure. 2 more of this film's cells were dropped for beginning to crystallise. r²SCAN relaxed the cells to zero pressure, though a cube keeps a shear stress of about 1 GPa, and aged them: it put a vacancy (neutral, and +2) or a proton at each O, or a hydride beside each metal atom, relaxed, undid that and relaxed again, and kept any form that was over 0.04 eV lower with no O–O or metal–metal bond. A wider search can still find lower ones. A sputtered or ALD film isn't made so, and its structure may differ.", "known_errors": "Against PySCF's r²SCAN with all electrons in 11 small molecules, the gradients at In, Ga and Zn were on average 10 to 12% too small with the usual potentials, and 2 to 4% with semicore ones, which free the next s and p shells. With either they were about 4% too small at O, and 3% too large at H. In four cells of amorphous InGaZnO₄, semicore potentials raised In's by 10%, Ga's by 9% and Zn's by 4%. No value here is corrected for that. In five defects' cells with the usual potentials, a cutoff of 600 eV or four k-points moved an element's in r²SCAN by under 1% on average. No larger cell was tried, and no second code has repeated a film.", "lab_check": "Against seven measured couplings of Zn, Ga and O in crystalline oxides and hydroxides, r²SCAN's median miss was 20%, which misses our bar of 15%, LAK's 20% and HSE06's 18%. r²SCAN's were 20 to 26% too small at three Ga, 43% at the one Zn, and up to 17% too large at three O. With semicore potentials, which we tried afterwards, its median miss was 18%. We found none at In or H, or in a film.", "series": "Quadrupole couplings: single H atoms in oxygen vacancies in amorphous In–Ga–Zn oxide (In:Ga:Zn = 1:1:4)", "cell": {"name": "cell 3, site 113", "atoms_with_no_defect": "In12 Ga12 Zn48 O84", "side_Å": 12.46, "film's_density_g/cm³": 5.7}, "charge": "−1", "hydrogen_is": "H on metal", "metals_about_the_vacant_site_in_the_perfect_film": "GaZn3", "atoms_within_4_Å_of_the_defect_or_described_below,_by_their_numbers_in_this_cell,_xyz_in_Å": "the vacant site: 0.04 0.02 0.30; H 155: 0.00 0.00 0.00; Ga 13: -1.43 0.49 -0.35; Zn 65: 1.13 0.67 1.90; Zn 41: 1.95 0.19 -1.31; Zn 40: -0.38 -1.89 1.95; O 134: 2.59 0.61 0.53; O 121: 1.47 -1.40 2.10; O 87: -0.83 -2.70 0.08; O 108: -1.55 1.85 -1.65; O 78: -2.41 1.55 0.82; O 84: -0.60 1.05 3.00; O 124: -2.81 -0.71 -0.77; O 72: 1.48 2.11 -1.54; O 152: -2.12 -1.01 2.27; O 82: 2.05 -1.72 -1.60; Zn 54: 0.82 -3.03 -0.80; O 81: 1.23 2.81 1.73; Ga 22: -2.40 0.83 2.58; Zn 43: 2.34 2.59 0.19; Zn 57: -2.25 -2.49 -1.40; Zn 64: -0.17 3.25 -1.67; Zn 51: -3.26 -1.74 0.95; In 7: 0.57 0.23 -4.06", "about_this_form": ["In r²SCAN this form's highest filled level lies over the conduction edge or within 0.3 eV of it, so in a larger cell the band may take its electrons.", "Its H is bonded as at charge +1, and metals nearby trap the two further electrons. Except in Ga-rich films with no In, such forms nearly always lie over their site's form at +1 in HSE06, even with the Fermi level at the conduction edge.", "The film doesn't go back once this defect is undone, so its changes include a lasting rearrangement."], "nuclei": [{"nucleus": "²H of atom 155", "is": "an H on metal", "neighbours_(and_how_many_O_each_metal_has)": "Ga at 1.56 Å (3 O); nearest O at 2.71 and 2.82 Å", "C_Q_MHz": {"r²SCAN": 0.077, "LAK": 0.08, "HSE06": 0.077}, "η": {"r²SCAN": 0.09, "LAK": 0.09, "HSE06": 0.1}}, {"nucleus": "¹⁷O of atom 78", "is": "the most changed O within 4 Å", "neighbours_(and_how_many_O_each_metal_has)": "Ga at 1.85 Å (3 O), Ga at 1.90 Å (4 O), In at 2.14 Å (5 O)", "from_the_defect_Å": 2.93, "in_the_perfect_film": "Ga at 1.89 Å (4 O), Zn at 2.03 Å (4 O), Ga at 2.15 Å (5 O), In at 2.17 Å (5 O)", "moved_from_there_Å": 0.17, "in_the_perfect_film_in_r²SCAN": {"C_Q_MHz": 1.26, "η": 0.83}, "C_Q_MHz": {"r²SCAN": 5.07, "LAK": 4.73, "HSE06": 5.32}, "η": {"r²SCAN": 0.38, "LAK": 0.36, "HSE06": 0.4}}, {"nucleus": "⁷¹Ga of atom 13", "is": "the nearest metal to an H on metal", "neighbours": "O at 1.85, 1.87 and 1.89 Å; H at 1.56 Å; nearest metal In at 2.83 Å", "from_the_defect_Å": 1.56, "in_the_perfect_film": "O at 1.78, 1.82, 1.89 and 1.92 Å; nearest metal In at 2.88 Å", "moved_from_there_Å": 0.16, "in_the_perfect_film_in_r²SCAN": {"C_Q_MHz": -23.1, "η": 0.85}, "C_Q_MHz": {"r²SCAN": -24.1, "LAK": -24.1, "HSE06": -24.7}, "η": {"r²SCAN": 0.4, "LAK": 0.4, "HSE06": 0.4}}, {"nucleus": "¹¹⁵In of atom 7", "is": "a metal with a share of the trapped electrons", "neighbours": "O at 2.16, 2.24 and 2.33 Å; nearest metal Zn at 2.65 Å", "from_the_defect_Å": 4.11, "in_the_perfect_film": "O at 2.05, 2.10, 2.12, 2.14 and 2.23 Å; nearest metal Zn at 2.95 Å", "moved_from_there_Å": 3.74, "s_electrons_gained_in_r²SCAN": 0.27, "in_the_perfect_film_in_r²SCAN": {"C_Q_MHz": 244, "η": 0.98}, "C_Q_MHz": {"r²SCAN": -365, "LAK": -382, "HSE06": -388}, "η": {"r²SCAN": 0.13, "LAK": 0.13, "HSE06": 0.13}}], "other_atoms_within_4_Å": {"columns": "the atom (and its neighbours), its distance from the defect in Å, C_Q in MHz in the perfect film in r²SCAN, the same here in r²SCAN, LAK and HSE06, and η here in r²SCAN", "rows": ["Zn 65 (5 O, was 4 O) 2.05 -20.8 16.6 17.0 16.7 0.67", "Zn 41 (3 O, was 4 O) 2.36 -24.8 37.4 38.3 38.6 0.60", "Zn 40 (4 O, was 5 O) 2.56 22.3 27.8 28.4 27.9 0.66", "O 134 (GaZn3) 2.63 -2.92 -2.93 -2.81 -3.05 0.68", "O 121 (InZn3) 2.70 4.36 4.30 4.08 4.45 0.83", "O 87 (Zn4) 2.82 2.57 -2.55 -2.51 2.55 1.00", "O 108 (InGaZn2, was In2GaZn) 2.93 -2.29 -2.17 -2.12 -2.22 0.31", "O 84 (InGaZn) 2.96 -4.31 5.00 4.65 5.22 0.55", "O 124 (GaZn3) 2.99 2.72 2.87 2.69 2.99 0.82", "O 72 (Zn4, was InZn3) 3.00 -2.97 3.31 3.15 3.38 0.85", "O 152 (GaZn3) 3.10 -2.44 -2.27 -2.20 -2.32 0.25", "O 82 (Zn4) 3.12 -2.68 -2.77 -2.63 -2.80 0.41", "Zn 54 (4 O) 3.24 -18.2 -20.1 -20.4 -21.0 0.21", "O 81 (InZn3) 3.35 -2.10 4.33 3.94 4.61 0.69", "Ga 22 (4 O, was 5 O) 3.43 25.6 -21.1 -21.3 -22.2 0.39", "Zn 43 (4 O) 3.45 15.5 18.6 19.0 18.9 0.40", "Zn 57 (4 O) 3.64 12.4 11.7 12.0 12.0 0.91", "Zn 64 (5 O, was 4 O) 3.66 47.0 16.1 16.5 16.6 0.81", "Zn 51 (4 O) 3.80 19.6 18.2 18.4 18.6 0.64"]}, "run_times": ["r²SCAN ground state, with core levels and field gradients, in VASP, 2 runs (156 atoms): 432 to 456 s each on 16 vCPUs (AMD EPYC, Intel Xeon).", "LAK ground state, with core levels and field gradients, in VASP (156 atoms): 739 s on 16 vCPUs (AMD EPYC).", "HSE06 ground state, with core levels and field gradients, in VASP (156 atoms): 2,058 s on 16 vCPUs (AMD EPYC)."]}